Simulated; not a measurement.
{"material": "Cmcm HfGe₂(001) on I4/mmm Y₂BiO₂(101)", "family": "joints between two conductors", "design": {"substrate": "Y2BiO2", "film": "HfGe2", "fit": 1}, "method": "One abrupt interface between two stoichiometric slabs in vacuum, at 0 K, with the film strained to the substrate. Indices are on the axes of each space group's standard setting. Each crystal was relaxed beforehand in r²SCAN+rVV10 in VASP. The learned potential PET-MAD ranked its faces and endings, and with D3 chose the arrangement, and but for magnetic metals and some other magnets set the film's thinning and inner displacements and each slab's far face, which DFT holds as they are. r²SCAN+rVV10 in our DFT code (PAW, 480 eV, dipole correction) relaxed up to 6 Å on each side of the interface, and the same atoms of each slab alone, for up to three pairs of endings. The values are those of the pair with the highest work of separation less the cost of its two cuts, which is the potential's less what the bare slabs gain in DFT.", "check_against_measurements": {"summary": "The works were compared with published values for 30 pairs. The 6 pairs of solid elements, whose values rest on estimated surface energies, were 0.27 J/m² off (root mean square), but the 24 of a metal on a carbide, nitride or boride, mostly measured as liquid drops and then raised by 28% (the median by which the solid metals' calculated surface energies exceed their liquids' measured surface tensions), were 1.3 J/m² too high on average, and their differences hardly beat predicting none (1.15 against 1.26 J/m²). The work functions of 41 faces, nearly all of elements, were 0.31 eV off, and 0.11 eV too low on average. Works between other compounds, and the distance, are unchecked. About a fifth of the library was added after this comparison: most of its magnets, ordered alloys and semimetals, every crystal of over 24 atoms, and those with Pr, Nd or a noble gas.", "properties": {"work of separation": {"bar": "missed, with an error in a change of 1.18 J/m², against a bar of 0.45 and 1.44 for predicting no change", "least_change_taken_as_resolved": "1.45 J/m²"}, "contact potential": {"bar": "missed, with an error in a change of 0.41 eV, against a bar of 0.30 and 0.82 for predicting no change", "least_change_taken_as_resolved": "0.45 eV"}}}, "warnings": ["Nothing tests whether the two crystals would react, or whether this interface could be grown. Other faces, endings or oxygen contents can give very different values."], "substrate": {"formula": "Y2BiO2", "space_group": "I4/mmm", "lattice_lengths_A": [3.855, 3.855, 13.401], "face": "(101)", "cells_in_the_ending": 1, "outer_planes_before_relaxing": "O, Y at 0.3 Å, Y at 1.5 Å, O at 1.9 Å", "bare_work_function_eV": 2.02}, "film": {"formula": "HfGe2", "space_group": "Cmcm", "lattice_lengths_A": [3.78, 14.938, 3.733], "face": "(001)", "cells_in_the_ending": 1, "outer_planes_before_relaxing": "HfGe₂, HfGe₂ at 1.9 Å", "note": "The lattice lengths are the unstrained crystal's, and the bare levels the strained film's.", "bare_work_function_eV": 4.24}, "fit": "2 cells of HfGe₂(001) on 2 of Y₂BiO₂(101), with [100] along [1-1-1], in 53.8 Å² and 82 atoms; the film is strained by +0.1% and −4.9% in the plane and +2.2% along its normal", "values": {"work_of_separation_J_per_m2": 1.36, "shortest_distance_across_A": 2.02, "contact_potential_eV": 2.22}, "standard_errors": {"work_of_separation_J_per_m2": 0.07, "contact_potential_eV": 0.79, "shortest_distance_across_A": 0.02}, "definitions": {"work_of_separation_J_per_m2": "The energy to part the interface into two relaxed slabs, with the film still strained.", "shortest_distance_across_A": "The shortest distance between an atom of the substrate and one of the film.", "contact_potential_eV": "The film's work function less the substrate's, on the bare faces that join.", "standard_errors": "Rough allowances for tied endings, a field in a slab, charge in r²SCAN's bands or a semimetal's gap on the k-mesh. They aren't statistical, and leave out the method's own error."}, "search": ["the learned potential PET-MAD, with D3's dispersion, relaxed 48 placings of 3 pairs of endings, and has a work of separation of 1.37 J/m² for this one", "Y₂BiO₂ ends, before relaxing and in one cell of its face, in O, Y at 0.3 Å, Y at 1.5 Å, O at 1.9 Å", "HfGe₂ ends, before relaxing and in one cell of its face, in HfGe₂, HfGe₂ at 1.9 Å"], "other_endings": ["in the same DFT with Y₂BiO₂ ending in Bi, O at 0.9 Å, Y at 1.2 Å, Y at 2.5 Å, which ranks 0.14 J/m² behind: contact potential +0.63 eV and work of separation 1.22 J/m² (its joined cell's furthest atom, of Bi, moved 0.87 Å)", "in the same DFT with Y₂BiO₂ ending in Y, O at 0.3 Å, Bi at 1.2 Å, O at 2.2 Å, which ranks 0.27 J/m² behind: contact potential +1.75 eV and work of separation 1.19 J/m² (its joined cell's furthest atom, of Bi, moved 0.87 Å)", "another pair of endings ties with the first, in this ranking or in the potential's alone, so its values could have come first"], "bonding": "shortest distance across 2.02 Å (Hf–O, the film's atom first); contacts within 1.17 times their covalent radii and 0.7 Å of both atoms' shortest: Hf–O 1.9 per nm² at 2.02 Å, Ge–Y 5.6 per nm² at 2.95–3.32 Å", "structure": {"cell_A": [[1.928, 6.972, 0.0], [-7.71, 0.0, 0.0], [0.0, 0.0, 40.32]], "symbols": "Bi O Y Y O Bi O Y Y O Bi O Y Y O Bi O Y Y O Bi O Y Y O Bi O Y Y O Bi O Y Y O Bi O Y Y O Hf Ge Ge Hf Ge Ge Hf Ge Ge Hf Ge Ge Hf Ge Ge Hf Ge Ge Hf Ge Ge Hf Ge Ge Hf Ge Ge Hf Ge Ge Hf Ge Ge Hf Ge Ge Hf Ge Ge Hf Ge Ge", "substrate_atoms": 40, "positions_from_the_learned_potential_A": [[-3.86, 3.97, 6.68], [-3.86, 0.38, 6.82], [-1.93, 1.34, 7.1], [-1.93, 5.92, 8.48], [-5.79, 0.02, 8.81], [-3.85, 3.17, 9.69], [-1.93, 6.44, 10.67], [-1.93, 0.52, 10.98], [-1.93, 4.83, 12.2], [-3.86, 5.88, 12.51], [-3.86, 2.13, 13.43], [-1.93, 5.35, 14.36], [-3.86, 6.41, 14.66], [-1.95, 3.72, 15.88], [-3.85, 4.8, 16.23], [-3.76, 0.91, 17.28], [-1.98, 4.23, 18.11], [-3.88, 5.24, 18.43], [-1.84, 2.58, 19.54], [-3.95, 3.47, 20.0], [-0.01, 3.97, 6.68], [-0.0, 0.38, 6.82], [-5.79, 1.34, 7.1], [-5.79, 5.92, 8.48], [-1.93, 0.02, 8.81], [0.0, 3.17, 9.69], [-5.78, 6.44, 10.67], [-5.79, 0.52, 10.98], [-5.78, 4.83, 12.2], [0.0, 5.88, 12.51], [0.0, 2.13, 13.43], [-5.78, 5.35, 14.36], [0.0, 6.41, 14.66], [-5.77, 3.71, 15.83], [-0.01, 4.73, 16.22], [-0.12, 0.89, 17.25], [-5.74, 4.2, 18.02], [0.02, 5.21, 18.37], [-5.84, 2.44, 19.31], [0.06, 3.51, 19.73], [-3.11, 6.87, 33.32], [-2.52, 1.13, 33.64], [-6.68, 2.17, 33.55], [-1.08, 2.67, 31.65], [-3.83, 1.45, 31.49], [-7.16, 0.41, 31.69], [-3.16, 6.88, 29.63], [-2.14, 1.09, 29.65], [-6.69, 2.17, 29.69], [-1.03, 2.67, 27.76], [-3.89, 1.46, 27.76], [-7.13, 0.41, 27.76], [-3.15, 6.88, 25.87], [-2.19, 1.11, 25.85], [-6.68, 2.18, 25.82], [-1.06, 2.67, 23.88], [-3.88, 1.5, 23.98], [-7.15, 0.35, 23.87], [-3.1, 6.86, 22.18], [-2.44, 1.02, 21.95], [-6.71, 2.08, 22.09], [-4.07, 3.38, 33.32], [-1.55, 4.61, 33.64], [-5.71, 5.66, 33.55], [-0.11, 6.16, 31.65], [-2.87, 4.94, 31.49], [-6.2, 3.9, 31.69], [-4.12, 3.39, 29.63], [-1.17, 4.58, 29.65], [-5.73, 5.66, 29.69], [-0.07, 6.15, 27.76], [-2.93, 4.95, 27.76], [-6.17, 3.89, 27.76], [-4.11, 3.4, 25.88], [-1.2, 4.57, 25.86], [-5.73, 5.64, 25.85], [-0.09, 6.14, 23.92], [-2.88, 4.95, 24.02], [-6.16, 3.93, 23.78], [-4.02, 3.44, 22.04], [-1.47, 4.66, 21.94], [-5.73, 5.73, 21.9]], "relaxed_positions_A": [[-3.86, 3.97, 6.68], [-3.86, 0.38, 6.82], [-1.93, 1.34, 7.1], [-1.93, 5.92, 8.48], [-5.79, 0.02, 8.81], [-3.85, 3.17, 9.69], [-1.93, 6.44, 10.67], [-1.93, 0.52, 10.98], [-1.93, 4.83, 12.2], [-3.86, 5.88, 12.51], [-3.86, 2.13, 13.43], [-1.93, 5.35, 14.36], [-3.86, 6.41, 14.66], [-1.96, 3.72, 15.86], [-3.87, 4.78, 16.22], [-3.9, 0.89, 17.3], [-2.01, 4.23, 18.07], [-3.9, 5.25, 18.37], [-1.89, 2.55, 19.46], [-3.95, 3.45, 19.99], [-0.01, 3.97, 6.68], [-0.0, 0.38, 6.82], [-5.79, 1.34, 7.1], [-5.79, 5.92, 8.48], [-1.93, 0.02, 8.81], [0.0, 3.17, 9.69], [-5.78, 6.44, 10.67], [-5.79, 0.52, 10.98], [-5.78, 4.83, 12.2], [0.0, 5.88, 12.51], [0.0, 2.13, 13.43], [-5.78, 5.35, 14.36], [0.0, 6.41, 14.66], [-5.79, 3.72, 15.84], [-0.03, 4.75, 16.22], [-0.1, 0.9, 17.24], [-5.78, 4.24, 18.03], [-0.04, 5.24, 18.35], [-5.9, 2.49, 19.3], [-0.01, 3.53, 19.71], [-3.01, 6.89, 33.34], [-2.42, 1.14, 33.66], [-6.59, 2.19, 33.57], [-0.98, 2.69, 31.67], [-3.74, 1.47, 31.51], [-7.07, 0.43, 31.71], [-3.07, 6.9, 29.65], [-2.05, 1.11, 29.67], [-6.6, 2.19, 29.71], [-0.94, 2.69, 27.78], [-3.8, 1.48, 27.78], [-7.04, 0.43, 27.78], [-3.05, 6.9, 25.89], [-2.12, 1.12, 25.85], [-6.6, 2.21, 25.86], [-0.98, 2.69, 23.89], [-3.82, 1.55, 24.0], [-7.05, 0.39, 23.93], [-2.98, 6.88, 22.23], [-2.38, 1.05, 22.01], [-6.59, 2.14, 22.16], [-3.98, 3.4, 33.34], [-1.46, 4.63, 33.66], [-5.62, 5.68, 33.57], [-0.02, 6.17, 31.67], [-2.78, 4.96, 31.51], [-6.11, 3.92, 31.71], [-4.03, 3.41, 29.65], [-1.08, 4.59, 29.67], [-5.64, 5.68, 29.71], [0.03, 6.17, 27.78], [-2.84, 4.97, 27.78], [-6.07, 3.91, 27.78], [-4.01, 3.42, 25.93], [-1.14, 4.59, 25.86], [-5.64, 5.67, 25.88], [-0.02, 6.16, 23.93], [-2.85, 4.95, 24.03], [-6.06, 3.94, 23.86], [-3.96, 3.44, 22.01], [-1.39, 4.66, 21.97], [-5.61, 5.75, 22.01]], "largest_force_eV_per_A": 0.044}, "run_times": ["structure search with the learned potential PET-MAD and D3 (82 atoms): 151 s on 16 vCPUs (Intel Xeon).", "r²SCAN+rVV10 relaxation of a slab in our DFT code, 7 runs (40 to 82 atoms): 28 to 379 s each on 16 vCPUs (AMD EPYC, Intel Xeon).", "r²SCAN+rVV10 single point of a slab in our DFT code, 7 runs (40 to 82 atoms): 23 to 273 s each on 16 vCPUs (AMD EPYC, Intel Xeon)."]}